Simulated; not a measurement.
{"formula": "Sr3MnBr8", "space_group": "C222", "property": "magnetic ground state among collinear orders", "method": {"name": "r²SCAN+U+rVV10 (U = 1.7 eV on Mn)", "program": "dft", "known_error": "On oxides and halides with a U in our tests, it told rightly whether a magnet has a net moment or is an antiferromagnet in 158 of 184, missed measured ordered moments by 0.3 μB on average, and gave an order to 10 of 11 that really have none. Its competing phases and elements may have used any of our builds. Put on one zero, their energies agreed within 0.13 meV per atom in nine of ten, but about one magnetic run in fifty ended in another state."}, "notes": ["The moments are spins alone, and a site's is that within a sphere whose radius is about 0.4 of its atom's shortest bond.", "In our tests on five chlorides and bromides, the gap in r²SCAN with a U was up to 1.5 eV too narrow."], "caution": "Some of these results are doubtful; see the notes after them.", "values": {"magnetic_order": "ferromagnetic", "kind_of_order_is_decided_in_this_method": false, "net_moment_μB_per_formula_unit": 5.0, "magnetisation_T": 0.13, "site_moments_μB": {"Mn": 4.57}, "list_of_orders": [{"order": "spins opposed in half of the Mn–Mn pairs at 7.50 Å and all at 8.51 Å", "energy_meV_per_magnetic_atom": -0.2}, {"order": "spins opposed in all of the Mn–Mn pairs at 7.50 Å and all at 8.51 Å", "energy_meV_per_magnetic_atom": -0.1}, {"order": "spins opposed in none of the Mn–Mn pairs at 7.50 Å and all at 8.51 Å", "energy_meV_per_magnetic_atom": -0.1}, {"order": "spins opposed in half of the Mn–Mn pairs at 7.50 Å and none at 8.51 Å", "energy_meV_per_magnetic_atom": -0.1}, {"order": "parallel spins", "energy_meV_per_magnetic_atom": 0}]}, "structure": {"cell": {"a": 8.427, "b": 12.406, "c": 8.512}, "sites": [["Sr", "2a", 0, 0, 0], ["Sr", "4k", 0.25, 0.25, 0.7441], ["Mn", "2d", 0, 0, 0.5], ["Br", "4g", 0, 0.2442, 0], ["Br", "4h", 0, 0.217, 0.5], ["Br", "8l", 0.2324, 0.005, 0.7265]], "relaxed_in": "r²SCAN+U+rVV10 (U = 1.7 eV on Mn)", "starting_structure": "a calculated one from the Alexandria database"}, "ground_state": {"method": "r²SCAN+U+rVV10", "program": "dft", "energy_above_hull_meV_per_atom": 84}, "notes_on_the_results": {"notes": ["By their coarse meshes of k-points, the list's energies can be several meV off.", "The magnetic order is undecided, since the lowest states are too close to rank with confidence. One of them has opposed spins and no net moment, and the values are for another. The spins lie 7.5 Å or more apart and hardly couple, so they would be paramagnetic at all but the lowest temperatures.", "No state is clearly lower than this one, of those found from six collinear starts. The list's distances and energies, per Mn, are from rougher runs with fewer k-points, on the structure relaxed from parallel spins. With the full k-points, and relaxed only where that promised a gain, the best other state lies 0.2 meV per Mn lower. That is so slight that parallel spins are shown by convention. The gap depends on the order: in r²SCAN+U+rVV10 and on the same k-points, another state, with opposed spins and no net moment, has a gap that is 0.18 eV wider. The list leaves out further states, from 0.0 up."]}}